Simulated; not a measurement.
{"formula": "TbFe4Al9Si6", "space_group": "P4_2/nmc", "property": "electric field gradients and quadrupole couplings", "method": {"name": "r²SCAN", "program": "our DFT code", "known_error": "In our tests on 74 crystals, 83 quadrupole couplings of various elements lay typically 10% from the measured ones, and within 25% four times in five, though small ones can be far off."}, "notes": ["The gradients are for atoms at rest. Vzz is the tensor's principal value of largest size. A coupling is the size of eQVzz/h, for the isotope's tabulated quadrupole moment Q (Stone, IAEA, INDC(NDS)-0833, 2021). A site's number counts its element's sites in the structure's order.", "In our tests on five metals of lanthanides with 4f in the core, each relaxed in both codes, our DFT code's and VASP's gradients at atoms other than the lanthanide and Pt differed by up to a quarter, and small ones and their asymmetries by more.", "Any hyperfine field from the 4f moments of Tb is left out.", "The remaining notes are on the crystal's structure and ground state.", "Tb is calculated as trivalent, with its 4f electrons held in the core, so their moment and levels are left out. Its PAW file is pslibrary's, regenerated with an added f projector that was set by agreement with VASP."], "caution": "Some of these results are doubtful; see the notes after them.", "values": {"sites": {"Tb": {"Vzz_1e21_V_per_m2": null}, "Fe1": {"Vzz_1e21_V_per_m2": 3.66, "asymmetry": 0.62}, "Fe2": {"Vzz_1e21_V_per_m2": -1.74, "asymmetry": 0.61}, "Al1": {"Vzz_1e21_V_per_m2": -5.55, "asymmetry": 0.01, "Vzz_axis": "at right angles to c (towards a neighbouring Fe)", "isotope": "27Al", "quadrupole_coupling_size_MHz": 19.7, "highest_NQR_line_MHz": 5.91}, "Al2": {"Vzz_1e21_V_per_m2": 2.57, "asymmetry": 0.67, "Vzz_axis": "at 90° to its shortest bond (to Fe)", "isotope": "27Al", "quadrupole_coupling_size_MHz": 9.1, "highest_NQR_line_MHz": 2.54}, "Al3": {"Vzz_1e21_V_per_m2": -1.81, "asymmetry": 0.62, "Vzz_axis": "at 25° to its shortest bond (to Fe)", "isotope": "27Al", "quadrupole_coupling_size_MHz": 6.42, "highest_NQR_line_MHz": 1.81}, "Al4": {"Vzz_1e21_V_per_m2": 3.56, "asymmetry": 0.49, "Vzz_axis": "at 84° to its shortest bond (to Fe)", "isotope": "27Al", "quadrupole_coupling_size_MHz": 12.6, "highest_NQR_line_MHz": 3.63}, "Si1": {"Vzz_1e21_V_per_m2": 2.99, "asymmetry": 0.95}, "Si2": {"Vzz_1e21_V_per_m2": 4.78, "asymmetry": 0.74}, "Si3": {"Vzz_1e21_V_per_m2": -2.18, "asymmetry": 0.55}}}, "structure": {"origin_choice": 2, "cell": {"a": 8.598, "c": 15.078}, "sites": [["Tb", "4d", 0.25, 0.25, 0.1641], ["Fe", "8f", 0.0052, 0.9948, 0.25], ["Fe", "8g", 0.25, 0.028, 0.4995], ["Al", "4c", 0.75, 0.25, 0.5245], ["Al", "8g", 0.25, 0.0678, 0.3394], ["Al", "8g", 0.25, 0.5941, 0.6471], ["Al", "16h", 0.0048, 0.547, 0.4192], ["Si", "8g", 0.25, 0.0106, 0.8116], ["Si", "8g", 0.25, 0.1128, 0.9702], ["Si", "8g", 0.25, 0.5928, 0.1943]], "relaxed_in": "r²SCAN", "starting_structure": "a measured one from the Crystallography Open Database"}, "ground_state": {"method": "r²SCAN", "program": "our DFT code", "energy_above_hull_meV_per_atom": 0, "magnetic_order_without_4f_moments": "none"}, "notes_on_the_results": {"notes": ["In 10²¹ V/m², Vzz comes out as −6.27 (asymmetry 0.70) at Tb. That isn't given as a value, since the 4f electrons are frozen as a round shell, which leaves out their own gradient.", "By Löwdin's projections, Al1's p orbital along the axis of Vzz holds 0.85 electrons, and the two across it 0.58 each on average; Al2's p orbital along the axis of Vzz holds 0.63 electrons, and the two across it 0.76 each on average; Al4's p orbital along the axis of Vzz holds 0.62 electrons, and the two across it 0.80 each on average. These counts move charge from anions to cations, so they compare only between sites with like neighbours, and to about 0.03 electron. In our tests such counts followed large changes of a gradient, but not always those of about 10%.", "At Fe1, Fe2, Si1, Si2 and Si3, a coarser mesh of k-points may change the gradient by up to a quarter, or by 0.04 × 10²¹ V/m² where it is small.", "Where the asymmetry is near 1, Vzz's sign and axis say little.", "The remaining notes are on the crystal's structure and ground state.", "The ground state's bands, in r²SCAN, touch or overlap only slightly, and that functional can close a real gap."]}, "run_times": {"this_property": ["Our DFT code, r²SCAN single point with electric field gradients, 2 runs (80 atoms): 27 s (75 k-points) and 1.7 min (100 k-points) on 16 vCPUs.", "Our DFT code, r²SCAN single point (80 atoms, 96 k-points): 71 s on 16 vCPUs (AMD EPYC).", "Together these used 54 vCPU-minutes."]}}